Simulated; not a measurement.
{"material": "amorphous P₀.₉Ti₀.₁O₂.₄₅ on Ge₇Sn", "family": "amorphous insulators on silicon, germanium and other cubic channels", "design": {"channel": "Ge7Sn", "host": "P", "guest": "Ti", "share": 0.1, "nitrogen": 0}, "what": "one periodic stack of amorphous P₀.₉Ti₀.₁O₂.₄₅ and Ge₇Sn(001), with two interfaces", "formula": "Sn12Ti4Ge76O114P36", "method": "A stack is periodic, with two abrupt interfaces on Ge₇Sn(001), and has no native oxide, interlayer, hydrogen or fixed charge. The insulator has just enough extra anions to take the electrons of the faces' cut bonds. The channel is an unstrained, ordered cell of eight atoms, and not a random alloy. The insulator was melted and quenched between the faces by the learned potential PET-MAD, with every mass set to 25 u, under restraints that keep the channel whole, its back bonds free of anions, the anions apart and the film unpolarised. Then r²SCAN relaxed it for up to about eight steps at one k-point, with the channel's inner planes held, and lined up the two sides by the potentials at their atoms. The insulator's edges are medians over 6 cells of the glass alone, which PET-MAD quenched and r²SCAN relaxed. They are from PBE0 with 1/ε∞ of exact exchange, in one snapshot of PET-MAD's zero-point and 300 K vibrations. The channel's edges are HSE06's at r²SCAN's lattice, with the valence edge raised as spin–orbit coupling raises r²SCAN's. The code is our DFT code, but for the channel's lattice and spin–orbit shift and the glass's ε∞, which are VASP's.", "check_against_measurements": {"summary": "This method failed its check, against internal photoemission from one group on 12 channels and photoemission from seven groups on silicon. Between channels, a change in the insulator's conduction edge over the channel's valence edge was 0.68 eV off (root mean square), where 0.5 was allowed and predicting no change gives 0.70. A change of insulator was 0.69 eV off for electrons, against 0.64, and 0.87 for holes, against 0.92. Without silica, both were about twice as far off as predicting no change. Against internal photoemission, the conduction edges of insulators other than silica lay 0.5 eV too low on silicon, on average, and 0.5 eV too high on germanium. Barriers for holes were 0.7 eV too high on average, and Al₂O₃'s and HfO₂'s on silicon 0.9 to 2.3 eV too high. Nine of the alloy channels weren't compared, SiGe among them. The channel's gap, which the barrier for electrons subtracts, is unchecked, as are the density, the permittivity and the bonds.", "properties": {}}, "caveats": ["The potential feels no long-range field, and it sets where the ions near the interface end up, and so the interface's dipole. Melting eight pairs again in r²SCAN moved their mean barriers by up to 0.7 eV, and the standard errors leave that out.", "A stack has a gap if r²SCAN gives it over 0.3 eV at its one k-point. The others are averaged in, and the mean is unsound if they are the majority.", "By our own rule, a cell is partly crystallised if its cations' strongest Bragg peak is over half a perfect crystal's. Glassy ones have 0.15 to 0.4 of it, and some lie between.", "The hybrid's gaps of these glasses can miss those of real films by about 2 eV either way. Silica's is 9.9 eV against a measured 8.9 (Afanas'ev and Stesmans, 2000)."], "caution": "Some of these results are doubtful; see the notes after them.", "this_stack": {"electron_barrier_ev": 2.638, "hole_barrier_ev": 4.815, "r2scan_gap_at_one_k_point_ev": 0.31}, "mean_of_all_stacks": {"electron_barrier_ev": null, "hole_barrier_ev": null, "percent_with_a_gap": 40.0}, "partly_crystallised": false, "strongest_bragg_peak_of_the_cations": 0.177, "mean_atom_of_the_channel_faces": {"bonds_to_insulator_anions": 2.188, "bonds_to_insulator_cations": 0.0, "bonds_along_the_face": 0.125, "share_with_under_four_bonds": 0.0}, "largest_force_left_ev_angstrom": 0.204, "quench_ps": 14.7, "structure_from_learned_potential": {"lattice_angstrom": [[11.592, 0.0, 0.0], [0.0, 11.592, 0.0], [0.0, 0.0, 35.478]], "sites_fractional": [["Ge", 0.9756, 0.9742, 0.4186], ["Ge", 0.2005, 0.2119, 0.4004], ["Ge", 0.9974, 0.4678, 0.4163], ["Ge", 0.2509, 0.7962, 0.4153], ["Ge", 0.4752, 0.9753, 0.4302], ["Ge", 0.8084, 0.3315, 0.4116], ["Ge", 0.4692, 0.4445, 0.4286], ["Ge", 0.7731, 0.7783, 0.4105], ["Ge", 0.1225, 0.3793, 0.365], ["Sn", 0.3923, 0.1176, 0.3726], ["Ge", 0.1174, 0.8895, 0.3696], ["Sn", 0.3791, 0.6261, 0.3821], ["Ge", 0.6299, 0.3906, 0.3718], ["Sn", 0.8771, 0.1348, 0.377], ["Ge", 0.6198, 0.8839, 0.3732], ["Sn", 0.8813, 0.6225, 0.3689], ["Ge", 0.9985, 0.2524, 0.3261], ["Ge", 0.2508, 0.0015, 0.3277], ["Ge", 0.0082, 0.7569, 0.3274], ["Ge", 0.2534, 0.5052, 0.3292], ["Ge", 0.5123, 0.2576, 0.3291], ["Ge", 0.7461, 0.0013, 0.3297], ["Ge", 0.5021, 0.7517, 0.3307], ["Ge", 0.747, 0.4997, 0.326], ["Ge", 0.125, 0.125, 0.2873], ["Ge", 0.375, 0.375, 0.2873], ["Ge", 0.125, 0.625, 0.2873], ["Ge", 0.375, 0.875, 0.2873], ["Ge", 0.625, 0.125, 0.2873], ["Ge", 0.875, 0.375, 0.2873], ["Ge", 0.625, 0.625, 0.2873], ["Ge", 0.875, 0.875, 0.2873], ["Ge", 0.0041, 0.9959, 0.2478], ["Ge", 0.2459, 0.2541, 0.2478], ["Ge", 0.0041, 0.4959, 0.2478], ["Ge", 0.2459, 0.7541, 0.2478], ["Ge", 0.5041, 0.9959, 0.2478], ["Ge", 0.7459, 0.2541, 0.2478], ["Ge", 0.5041, 0.4959, 0.2478], ["Ge", 0.7459, 0.7541, 0.2478], ["Ge", 0.125, 0.375, 0.2056], ["Sn", 0.375, 0.125, 0.2056], ["Ge", 0.125, 0.875, 0.2056], ["Sn", 0.375, 0.625, 0.2056], ["Ge", 0.625, 0.375, 0.2056], ["Sn", 0.875, 0.125, 0.2056], ["Ge", 0.625, 0.875, 0.2056], ["Sn", 0.875, 0.625, 0.2056], ["Ge", 0.0041, 0.2541, 0.1634], ["Ge", 0.2459, 0.9959, 0.1634], ["Ge", 0.0041, 0.7541, 0.1634], ["Ge", 0.2459, 0.4959, 0.1634], ["Ge", 0.5041, 0.2541, 0.1634], ["Ge", 0.7459, 0.9959, 0.1634], ["Ge", 0.5041, 0.7541, 0.1634], ["Ge", 0.7459, 0.4959, 0.1634], ["Ge", 0.125, 0.125, 0.1239], ["Ge", 0.375, 0.375, 0.1239], ["Ge", 0.125, 0.625, 0.1239], ["Ge", 0.375, 0.875, 0.1239], ["Ge", 0.625, 0.125, 0.1239], ["Ge", 0.875, 0.375, 0.1239], ["Ge", 0.625, 0.625, 0.1239], ["Ge", 0.875, 0.875, 0.1239], ["Ge", 0.9991, 0.0053, 0.0854], ["Ge", 0.2381, 0.2627, 0.0856], ["Ge", 0.0046, 0.5012, 0.0838], ["Ge", 0.2432, 0.7531, 0.0864], ["Ge", 0.5084, 0.9957, 0.0844], ["Ge", 0.7509, 0.2495, 0.0837], ["Ge", 0.5101, 0.4889, 0.0846], ["Ge", 0.7549, 0.7456, 0.0814], ["Ge", 0.1487, 0.4085, 0.0436], ["Sn", 0.3755, 0.1358, 0.047], ["Ge", 0.1312, 0.8885, 0.0488], ["Sn", 0.3833, 0.6288, 0.0471], ["Ge", 0.6286, 0.366, 0.0412], ["Sn", 0.8769, 0.1263, 0.0379], ["Ge", 0.6426, 0.8837, 0.0427], ["Sn", 0.8949, 0.6286, 0.0343], ["Ge", 0.0265, 0.2761, 0.0074], ["Ge", 0.2785, 0.975, 0.0084], ["Ge", 0.0113, 0.7997, 0.0015], ["Ge", 0.3198, 0.4954, 0.9909], ["Ge", 0.5223, 0.2214, 0.0], ["Ge", 0.731, 0.015, 0.99], ["Ge", 0.4905, 0.7846, 0.0069], ["Ge", 0.7567, 0.4797, 0.9994], ["O", 0.5964, 0.903, 0.888], ["P", 0.9592, 0.3297, 0.7545], ["O", 0.6252, 0.2817, 0.7338], ["O", 0.562, 0.9037, 0.4672], ["O", 0.6423, 0.0822, 0.8009], ["O", 0.0619, 0.4021, 0.4594], ["Ti", 0.2075, 0.9729, 0.7955], ["P", 0.3556, 0.2963, 0.9373], ["O", 0.0493, 0.6528, 0.7934], ["O", 0.8178, 0.9288, 0.696], ["O", 0.5127, 0.6984, 0.4221], ["O", 0.7542, 0.7994, 0.6484], ["O", 0.9182, 0.4671, 0.911], ["O", 0.813, 0.9224, 0.8991], ["O", 0.5755, 0.5718, 0.9119], ["P", 0.168, 0.1267, 0.9526], ["P", 0.2474, 0.1451, 0.6282], ["O", 0.4141, 0.2703, 0.505], ["Ti", 0.3253, 0.1701, 0.695], ["O", 0.1743, 0.0838, 0.7101], ["O", 0.2022, 0.2347, 0.4514], ["O", 0.7774, 0.3927, 0.9577], ["O", 0.0375, 0.2409, 0.7331], ["O", 0.0164, 0.5553, 0.8545], ["P", 0.5304, 0.8388, 0.5037], ["P", 0.1518, 0.1685, 0.7417], ["O", 0.4894, 0.4564, 0.7319], ["O", 0.133, 0.1099, 0.7801], ["P", 0.1058, 0.6435, 0.834], ["O", 0.6111, 0.3982, 0.6737], ["O", 0.3561, 0.058, 0.7933], ["O", 0.6538, 0.8535, 0.5253], ["O", 0.9072, 0.9509, 0.6303], ["O", 0.156, 0.7761, 0.4551], ["P", 0.0989, 0.6641, 0.4718], ["O", 0.0698, 0.7624, 0.8523], ["O", 0.0555, 0.5473, 0.9868], ["P", 0.7414, 0.2323, 0.7226], ["O", 0.5183, 0.9262, 0.7671], ["O", 0.0455, 0.7564, 0.5649], ["O", 0.6718, 0.7349, 0.5846], ["P", 0.3403, 0.3948, 0.5055], ["Ti", 0.9787, 0.07, 0.5104], ["O", 0.7771, 0.2657, 0.6825], ["O", 0.5046, 0.7154, 0.9596], ["O", 0.6984, 0.0964, 0.4377], ["O", 0.1754, 0.5914, 0.4939], ["O", 0.4431, 0.097, 0.465], ["O", 0.2256, 0.6098, 0.8365], ["O", 0.2226, 0.0089, 0.9618], ["O", 0.9069, 0.0859, 0.5722], ["O", 0.1248, 0.4035, 0.8969], ["P", 0.5464, 0.843, 0.8507], ["O", 0.5768, 0.5224, 0.4586], ["O", 0.2581, 0.1977, 0.9297], ["P", 0.1224, 0.6162, 0.9586], ["O", 0.4341, 0.8691, 0.5274], ["O", 0.5376, 0.7036, 0.4931], ["O", 0.0863, 0.6059, 0.6683], ["P", 0.585, 0.6546, 0.4543], ["O", 0.0333, 0.6106, 0.437], ["O", 0.4722, 0.4987, 0.9685], ["P", 0.7328, 0.1656, 0.4712], ["O", 0.3454, 0.8967, 0.4371], ["O", 0.6457, 0.6099, 0.6422], ["P", 0.1415, 0.8588, 0.8764], ["P", 0.8612, 0.8658, 0.6593], ["O", 0.6431, 0.8672, 0.8198], ["O", 0.8335, 0.266, 0.752], ["O", 0.1176, 0.0767, 0.5436], ["O", 0.7377, 0.35, 0.6154], ["O", 0.2104, 0.3477, 0.509], ["O", 0.7258, 0.9215, 0.7586], ["O", 0.897, 0.7862, 0.766], ["O", 0.4516, 0.2709, 0.6932], ["O", 0.2326, 0.8098, 0.8998], ["P", 0.0153, 0.6799, 0.6908], ["O", 0.9877, 0.3608, 0.7927], ["P", 0.5519, 0.5934, 0.9549], ["O", 0.7416, 0.089, 0.6234], ["O", 0.6726, 0.8966, 0.954], ["O", 0.4635, 0.2303, 0.9528], ["O", 0.7295, 0.0995, 0.7231], ["O", 0.0567, 0.1148, 0.9315], ["P", 0.883, 0.3494, 0.9332], ["O", 0.0171, 0.026, 0.4638], ["O", 0.0319, 0.2285, 0.4978], ["O", 0.6658, 0.5906, 0.977], ["P", 0.656, 0.6388, 0.8827], ["O", 0.9691, 0.7972, 0.6717], ["O", 0.8951, 0.6303, 0.7065], ["O", 0.1237, 0.0965, 0.6173], ["O", 0.6051, 0.098, 0.9916], ["O", 0.0854, 0.116, 0.3945], ["O", 0.4305, 0.8774, 0.8418], ["O", 0.8362, 0.7491, 0.5393], ["O", 0.7473, 0.498, 0.7384], ["O", 0.0991, 0.8611, 0.7815], ["P", 0.4944, 0.2125, 0.4757], ["O", 0.8735, 0.8643, 0.4346], ["O", 0.5126, 0.2927, 0.4417], ["O", 0.6149, 0.1948, 0.4957], ["P", 0.3977, 0.989, 0.759], ["Ti", 0.9378, 0.9957, 0.93], ["P", 0.1214, 0.3007, 0.4786], ["P", 0.8425, 0.5075, 0.7122], ["O", 0.7347, 0.5664, 0.8623], ["O", 0.3031, 0.3513, 0.9749], ["P", 0.5315, 0.3638, 0.7087], ["O", 0.2728, 0.1772, 0.5857], ["O", 0.9566, 0.9135, 0.523], ["O", 0.7113, 0.6947, 0.4512], ["O", 0.5643, 0.71, 0.8591], ["O", 0.8196, 0.4672, 0.6704], ["O", 0.1209, 0.7452, 0.9694], ["O", 0.071, 0.6108, 0.9177], ["P", 0.7308, 0.3743, 0.6549], ["O", 0.9821, 0.3324, 0.9625], ["O", 0.822, 0.0746, 0.9548], ["O", 0.8161, 0.1139, 0.4996], ["O", 0.0404, 0.9174, 0.8969], ["P", 0.7037, 0.8709, 0.9134], ["O", 0.7139, 0.7344, 0.9093], ["O", 0.0716, 0.2744, 0.5756], ["O", 0.1463, 0.182, 0.9917], ["P", 0.7348, 0.8142, 0.5567], ["O", 0.2402, 0.248, 0.6555], ["O", 0.9914, 0.7173, 0.4949], ["O", 0.3057, 0.8946, 0.7575], ["O", 0.7757, 0.2894, 0.4603], ["O", 0.3761, 0.368, 0.9047], ["O", 0.3758, 0.8713, 0.9922], ["P", 0.1303, 0.1641, 0.5752], ["O", 0.3288, 0.0655, 0.6495], ["O", 0.9211, 0.0311, 0.7513], ["P", 0.6315, 0.9645, 0.7877], ["O", 0.9516, 0.4295, 0.724], ["P", 0.8268, 0.0334, 0.5994], ["O", 0.3531, 0.4394, 0.4646], ["P", 0.7357, 0.6714, 0.6219], ["P", 0.0205, 0.7646, 0.768], ["O", 0.4175, 0.0582, 0.7236], ["O", 0.1838, 0.9471, 0.8455], ["P", 0.9742, 0.7868, 0.5329], ["O", 0.0744, 0.7259, 0.7281], ["P", 0.0413, 0.4955, 0.8936], ["O", 0.377, 0.4615, 0.5377], ["O", 0.7673, 0.9237, 0.5777], ["O", 0.2499, 0.5783, 0.9549], ["P", 0.8142, 0.994, 0.7344], ["O", 0.2559, 0.2495, 0.7392], ["O", 0.9521, 0.9058, 0.9717], ["O", 0.8544, 0.6408, 0.6128], ["O", 0.857, 0.2553, 0.9076]]}, "structure_after_r2scan": {"lattice_angstrom": [[11.592, 0.0, 0.0], [0.0, 11.592, 0.0], [0.0, 0.0, 35.478]], "sites_fractional": [["Ge", 0.9833, 0.9795, 0.41], ["Ge", 0.2004, 0.2098, 0.3976], ["Ge", 0.9929, 0.4672, 0.4125], ["Ge", 0.253, 0.7856, 0.4117], ["Ge", 0.482, 0.9684, 0.424], ["Ge", 0.8083, 0.3279, 0.4084], ["Ge", 0.4706, 0.4386, 0.4234], ["Ge", 0.7749, 0.7753, 0.4072], ["Ge", 0.1155, 0.3752, 0.3625], ["Sn", 0.3903, 0.118, 0.3696], ["Ge", 0.1211, 0.8794, 0.3667], ["Sn", 0.3722, 0.6147, 0.3791], ["Ge", 0.6312, 0.3858, 0.371], ["Sn", 0.8606, 0.132, 0.374], ["Ge", 0.6187, 0.8752, 0.3698], ["Sn", 0.8823, 0.6189, 0.367], ["Ge", 0.9929, 0.2444, 0.3256], ["Ge", 0.2492, 0.9978, 0.3266], ["Ge", 0.0062, 0.7538, 0.326], ["Ge", 0.248, 0.4986, 0.3276], ["Ge", 0.5137, 0.2573, 0.3282], ["Ge", 0.7412, 0.9984, 0.3284], ["Ge", 0.4966, 0.7456, 0.3295], ["Ge", 0.7442, 0.4982, 0.3256], ["Ge", 0.125, 0.125, 0.2873], ["Ge", 0.375, 0.375, 0.2873], ["Ge", 0.125, 0.625, 0.2873], ["Ge", 0.375, 0.875, 0.2873], ["Ge", 0.625, 0.125, 0.2873], ["Ge", 0.875, 0.375, 0.2873], ["Ge", 0.625, 0.625, 0.2873], ["Ge", 0.875, 0.875, 0.2873], ["Ge", 0.0041, 0.9959, 0.2478], ["Ge", 0.2459, 0.2541, 0.2478], ["Ge", 0.0041, 0.4959, 0.2478], ["Ge", 0.2459, 0.7541, 0.2478], ["Ge", 0.5041, 0.9959, 0.2478], ["Ge", 0.7459, 0.2541, 0.2478], ["Ge", 0.5041, 0.4959, 0.2478], ["Ge", 0.7459, 0.7541, 0.2478], ["Ge", 0.125, 0.375, 0.2056], ["Sn", 0.375, 0.125, 0.2056], ["Ge", 0.125, 0.875, 0.2056], ["Sn", 0.375, 0.625, 0.2056], ["Ge", 0.625, 0.375, 0.2056], ["Sn", 0.875, 0.125, 0.2056], ["Ge", 0.625, 0.875, 0.2056], ["Sn", 0.875, 0.625, 0.2056], ["Ge", 0.0041, 0.2541, 0.1634], ["Ge", 0.2459, 0.9959, 0.1634], ["Ge", 0.0041, 0.7541, 0.1634], ["Ge", 0.2459, 0.4959, 0.1634], ["Ge", 0.5041, 0.2541, 0.1634], ["Ge", 0.7459, 0.9959, 0.1634], ["Ge", 0.5041, 0.7541, 0.1634], ["Ge", 0.7459, 0.4959, 0.1634], ["Ge", 0.125, 0.125, 0.1239], ["Ge", 0.375, 0.375, 0.1239], ["Ge", 0.125, 0.625, 0.1239], ["Ge", 0.375, 0.875, 0.1239], ["Ge", 0.625, 0.125, 0.1239], ["Ge", 0.875, 0.375, 0.1239], ["Ge", 0.625, 0.625, 0.1239], ["Ge", 0.875, 0.875, 0.1239], ["Ge", 0.0046, 0.9991, 0.0846], ["Ge", 0.2429, 0.2556, 0.0849], ["Ge", 0.9997, 0.5046, 0.0848], ["Ge", 0.2507, 0.7456, 0.0853], ["Ge", 0.5079, 0.9947, 0.0839], ["Ge", 0.7484, 0.2501, 0.0836], ["Ge", 0.5088, 0.4897, 0.0843], ["Ge", 0.7485, 0.7503, 0.082], ["Ge", 0.1192, 0.382, 0.0459], ["Sn", 0.3776, 0.1301, 0.0434], ["Ge", 0.1361, 0.8782, 0.0471], ["Sn", 0.3819, 0.6172, 0.0419], ["Ge", 0.6249, 0.3663, 0.0405], ["Sn", 0.8694, 0.1161, 0.0395], ["Ge", 0.6359, 0.8813, 0.0401], ["Sn", 0.8854, 0.63, 0.036], ["Ge", 0.0082, 0.2571, 0.0043], ["Ge", 0.2801, 0.9674, 0.0059], ["Ge", 0.0147, 0.7856, 0.0012], ["Ge", 0.2605, 0.4694, 0.0043], ["Ge", 0.5257, 0.2211, 0.998], ["Ge", 0.7314, 0.0146, 0.9897], ["Ge", 0.487, 0.776, 0.0042], ["Ge", 0.7539, 0.4812, 0.0007], ["O", 0.6017, 0.9059, 0.8851], ["P", 0.9378, 0.2935, 0.7466], ["O", 0.6043, 0.2501, 0.7294], ["O", 0.5698, 0.8971, 0.4618], ["O", 0.6052, 0.0586, 0.7904], ["O", 0.063, 0.3991, 0.4543], ["Ti", 0.1808, 0.9367, 0.7902], ["P", 0.3497, 0.3031, 0.9422], ["O", 0.9966, 0.6312, 0.7916], ["O", 0.7798, 0.8887, 0.6907], ["O", 0.5255, 0.6861, 0.4137], ["O", 0.7366, 0.7475, 0.6447], ["O", 0.9034, 0.451, 0.9101], ["O", 0.8165, 0.912, 0.8982], ["O", 0.5768, 0.5613, 0.9115], ["P", 0.1658, 0.12, 0.9511], ["P", 0.2171, 0.1314, 0.6246], ["O", 0.4064, 0.2602, 0.4995], ["Ti", 0.3053, 0.1292, 0.6906], ["O", 0.153, 0.0453, 0.7053], ["O", 0.2016, 0.23, 0.4483], ["O", 0.7767, 0.38, 0.9623], ["O", 0.0186, 0.2045, 0.7264], ["O", 0.9931, 0.5326, 0.8518], ["P", 0.5438, 0.8298, 0.4981], ["P", 0.1303, 0.1309, 0.7368], ["O", 0.4562, 0.4158, 0.7265], ["O", 0.1059, 0.0752, 0.775], ["P", 0.0732, 0.6212, 0.8291], ["O", 0.5848, 0.3667, 0.6697], ["O", 0.3277, 0.0217, 0.7848], ["O", 0.6759, 0.8136, 0.5141], ["O", 0.8781, 0.907, 0.626], ["O", 0.1624, 0.7711, 0.4528], ["P", 0.0989, 0.6621, 0.4692], ["O", 0.0463, 0.739, 0.8494], ["O", 0.0076, 0.5325, 0.9806], ["P", 0.7172, 0.1953, 0.7172], ["O", 0.4909, 0.8841, 0.7637], ["O", 0.0694, 0.7821, 0.5564], ["O", 0.6712, 0.7095, 0.577], ["P", 0.3389, 0.3882, 0.5008], ["Ti", 0.9711, 0.0666, 0.5014], ["O", 0.7493, 0.2312, 0.6769], ["O", 0.512, 0.708, 0.9578], ["O", 0.6931, 0.0913, 0.4329], ["O", 0.1693, 0.5858, 0.4921], ["O", 0.4404, 0.0864, 0.4595], ["O", 0.1925, 0.5899, 0.8233], ["O", 0.2251, 0.0039, 0.9592], ["O", 0.878, 0.0738, 0.579], ["O", 0.1008, 0.373, 0.8892], ["P", 0.5344, 0.842, 0.8522], ["O", 0.5792, 0.5147, 0.4537], ["O", 0.2541, 0.2018, 0.932], ["P", 0.0963, 0.5899, 0.9568], ["O", 0.4621, 0.8687, 0.5261], ["O", 0.5269, 0.6979, 0.4848], ["O", 0.0787, 0.5873, 0.6607], ["P", 0.588, 0.6463, 0.4485], ["O", 0.0353, 0.61, 0.4339], ["O", 0.492, 0.4914, 0.9738], ["P", 0.7254, 0.1619, 0.4664], ["O", 0.3523, 0.8886, 0.4286], ["O", 0.6291, 0.564, 0.6277], ["P", 0.1294, 0.8286, 0.8728], ["P", 0.8355, 0.8246, 0.6563], ["O", 0.6233, 0.851, 0.8173], ["O", 0.8139, 0.227, 0.7451], ["O", 0.09, 0.0684, 0.5413], ["O", 0.6998, 0.306, 0.61], ["O", 0.2073, 0.345, 0.5051], ["O", 0.6986, 0.8898, 0.7547], ["O", 0.8694, 0.7576, 0.7518], ["O", 0.4353, 0.2262, 0.6882], ["O", 0.227, 0.7737, 0.8911], ["P", 0.002, 0.6471, 0.6856], ["O", 0.9659, 0.3338, 0.7837], ["P", 0.5596, 0.5836, 0.9559], ["O", 0.7079, 0.0419, 0.6278], ["O", 0.6707, 0.8973, 0.9522], ["O", 0.4626, 0.2358, 0.9513], ["O", 0.7028, 0.0636, 0.7169], ["O", 0.0608, 0.1011, 0.9269], ["P", 0.8679, 0.3346, 0.9332], ["O", 0.021, 0.0208, 0.4574], ["O", 0.0286, 0.2249, 0.4921], ["O", 0.6838, 0.5925, 0.9724], ["P", 0.6448, 0.6369, 0.8821], ["O", 0.9478, 0.7672, 0.6707], ["O", 0.8824, 0.5867, 0.6967], ["O", 0.0909, 0.0898, 0.6144], ["O", 0.6179, 0.1118, 0.983], ["O", 0.0973, 0.1048, 0.3903], ["O", 0.421, 0.886, 0.8441], ["O", 0.8545, 0.7424, 0.5438], ["O", 0.7303, 0.4639, 0.7301], ["O", 0.0662, 0.8296, 0.7757], ["P", 0.4876, 0.2031, 0.4705], ["O", 0.8799, 0.8644, 0.4262], ["O", 0.5051, 0.2825, 0.4363], ["O", 0.608, 0.1868, 0.4908], ["P", 0.3712, 0.9439, 0.753], ["Ti", 0.9418, 0.9811, 0.9301], ["P", 0.1196, 0.2985, 0.4744], ["P", 0.8237, 0.4685, 0.7031], ["O", 0.7198, 0.5766, 0.8565], ["O", 0.3091, 0.3375, 0.9833], ["P", 0.5067, 0.325, 0.7044], ["O", 0.239, 0.1736, 0.5833], ["O", 0.9356, 0.9141, 0.5167], ["O", 0.7142, 0.6876, 0.4476], ["O", 0.5432, 0.7107, 0.8632], ["O", 0.7931, 0.4301, 0.6616], ["O", 0.1075, 0.7195, 0.9658], ["O", 0.0681, 0.5831, 0.9133], ["P", 0.7003, 0.3369, 0.649], ["O", 0.9776, 0.3076, 0.9576], ["O", 0.8313, 0.0614, 0.9538], ["O", 0.8115, 0.1093, 0.494], ["O", 0.0407, 0.8933, 0.8961], ["P", 0.7037, 0.8677, 0.9124], ["O", 0.7068, 0.7316, 0.9081], ["O", 0.0361, 0.2668, 0.5711], ["O", 0.1324, 0.1676, 0.9905], ["P", 0.7367, 0.796, 0.5521], ["O", 0.2173, 0.2246, 0.6552], ["O", 0.9911, 0.7219, 0.4909], ["O", 0.2785, 0.8503, 0.7531], ["O", 0.7668, 0.2855, 0.4564], ["O", 0.3543, 0.3861, 0.9119], ["O", 0.3798, 0.8692, 0.9873], ["P", 0.0959, 0.1574, 0.5725], ["O", 0.2981, 0.0426, 0.6422], ["O", 0.8963, 0.9963, 0.7424], ["P", 0.6021, 0.936, 0.7829], ["O", 0.9289, 0.3843, 0.7132], ["P", 0.7965, 0.0062, 0.6011], ["O", 0.3515, 0.4328, 0.4598], ["P", 0.7247, 0.6314, 0.613], ["P", 0.9891, 0.733, 0.7617], ["O", 0.3922, 0.0066, 0.7162], ["O", 0.1643, 0.9154, 0.8397], ["P", 0.9796, 0.7952, 0.5285], ["O", 0.0549, 0.6808, 0.725], ["P", 0.0243, 0.4712, 0.8904], ["O", 0.3803, 0.4532, 0.5326], ["O", 0.737, 0.914, 0.5711], ["O", 0.2168, 0.536, 0.9607], ["P", 0.7862, 0.9558, 0.7288], ["O", 0.2365, 0.2093, 0.7345], ["O", 0.957, 0.8928, 0.9716], ["O", 0.8448, 0.6015, 0.6058], ["O", 0.8278, 0.246, 0.9075]]}, "definitions": "The barrier for holes is the channel's valence edge less the insulator's, and that for electrons is the insulator's conduction edge less the channel's. By our own rule, the glass's valence edge passes over one filled level for every 20 anions, which in oxides usually puts it 0.2 to 0.7 eV under the highest, and with nitrogen can put it further. Its conduction edge passes over up to as many empty levels that are spread over fewer than ten atoms.", "notes_on_the_results": {"caveats": ["The channel has next to no gap in this calculation, and any that the real one has would lower the barrier for electrons."], "why_null": "Most of this design's stacks have no gap, so charge can cross their interfaces and pin the line-up. The mean barriers are left null, as are those of each stack with no gap."}, "run_times": ["r²SCAN and HSE06 on the channel's crystal in our DFT code (8 atoms): 55 s on 16 vCPUs (Intel Xeon).", "melt, quench and vibrations of the glass with PET-MAD, 6 runs (107 atoms): 1,112 to 1,223 s each on 4 vCPUs (Intel Xeon).", "r²SCAN relaxation of the glass in our DFT code, 6 runs (107 atoms): 499 to 1,211 s each on 16 vCPUs (AMD EPYC, Intel Xeon).", "levels of the glass in our DFT code, once with HSE06 and twice with dielectric-dependent PBE0, 6 runs (107 atoms): 245 to 419 s each on 16 vCPUs (AMD EPYC, Intel Xeon).", "melt and quench of the insulator on the channel with PET-MAD, 10 runs (242 atoms): 540 to 1,627 s each on 16 vCPUs (AMD EPYC, Intel Xeon).", "r²SCAN relaxation of the stack in our DFT code, 10 runs (242 atoms): 403 to 957 s each on 16 vCPUs (AMD EPYC, Intel Xeon)."]}